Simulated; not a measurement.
{"formula": "BaAuZn3", "space_group": "I4mm", "property": "Bader charges", "method": {"name": "r²SCAN, with Bader's analysis of the density", "program": "our DFT code", "known_error": "In our tests on over 100 crystals, our DFT code's and VASP's mean charges of an element differed by 0.01 e in the median, and by about 0.3 e at most, in perchlorates, where our DFT code's match a calculation with all the electrons."}, "notes": ["Sites are numbered by element in the order of the structure's list, and are given only where an element's atoms differ by 0.05 e or more.", "A Bader charge is not an oxidation state: in a salt it's usually smaller, and in an alloy it also counts how the atoms share the space.", "Our own script averages the atoms' charges, and gives any maximum of the density on a bond between two like atoms of a non-metal or metalloid to those atoms.", "Electrons between the atoms, as in an electride, count as an atom's unless the density has a maximum there.", "The values leave out spin–orbit coupling."], "structure": {"cell": {"a": 4.543, "c": 10.743}, "sites": [["Ba", "2a", 0, 0, 0], ["Au", "2a", 0, 0, 0.3797], ["Zn", "2a", 0, 0, 0.6326], ["Zn", "4b", 0, 0.5, 0.2484]], "relaxed_in": "r²SCAN", "starting_structure": "a calculated one from the Alexandria database"}, "values": {"mean_charges_e": {"Ba": 1.28, "Au": -1.05, "Zn": -0.08}, "charges_of_unlike_sites_e": {"Zn1": -0.25, "Zn2": 0.01}, "mean_basin_volumes_Å3": {"Ba": 26.1, "Au": 28.4, "Zn": 18.8}}, "ground_state": {"method": "r²SCAN", "program": "our DFT code", "energy_above_hull_meV_per_atom": 54, "magnetic_order": "none"}, "run_times": {"this_property": ["Our DFT code, r²SCAN single point with Bader charges (5 atoms, 864 k-points): 21 s on 4 vCPUs (AMD EPYC)."]}}